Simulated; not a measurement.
{"formula": "Cs5OsO6", "space_group": "C2/m", "property": "refractive index and optical absorption", "method": {"name": "r²SCAN by independent particles, moved to HSE06's gap, without excitons, local fields, phonons or spin–orbit coupling", "program": "dft", "known_error": "We have no test on magnets, and in our tests on 54 other crystals with direct gaps over 1.2 eV, it missed the refractive index measured below the gap by 3% on average."}, "notes": ["Spin–orbit coupling, which is left out, may change the gap and this spectrum.", "The onsets share the error of HSE06's gap. In our one test on a magnet of a 4d or 5d metal HSE06's gap was about 2 eV wider than the measured one, and in 44 magnetic insulators of 3d metals it missed by 0.7 eV on average.", "The remaining notes are on the crystal's structure and ground state.", "The ground state's two gaps alone don't show whether spin–orbit coupling has inverted the bands.", "The magnetic orders were compared without spin–orbit coupling, which is strong on Os, and can change which is lowest.", "r²SCAN can choose the wrong magnetic order, or give one to a crystal that really has none."], "caution": "Some of these results are doubtful; see the notes after them.", "values": {"refractive_index_at_long_wavelengths": 2.15, "electronic_permittivity": 4.61, "refractive_index_at_589_nm": 2.15, "refractive_index_at_589_nm_by_polarisation": {"nearly perpendicular to the ac plane": 2.0, "at 10° from a": 2.16, "nearly perpendicular to the ab plane": 2.27}, "birefringence_at_long_wavelengths": 0.134, "birefringence_at_589_nm": 0.271, "abbe_number": null, "onset_of_direct_absorption_at_1_per_μm_eV": 1.29, "onset_above_band_gap_eV": 0.06, "onset_of_direct_absorption_at_10_per_μm_eV": 3.47, "direct_absorption_at_589_nm_per_μm": 0, "efficiency_of_an_ideal_solar_cell_0.5_μm_thick_by_direct_absorption_percent": 20.1}, "structure": {"cell": {"a": 6.956, "b": 12.065, "c": 6.699, "beta": 110.47}, "sites": [["Cs", "2a", 0, 0, 0], ["Cs", "4g", 0, 0.3374, 0], ["Cs", "4h", 0, 0.1676, 0.5], ["Os", "2d", 0, 0.5, 0.5], ["O", "4i", 0.3351, 0, 0.6805], ["O", "8j", 0.1701, 0.3885, 0.6734]], "relaxed_in": "r²SCAN", "starting_structure": "a calculated one, made by putting other elements into a structure from the Materials Project or the Crystallography Open Database and relaxing it with the learned potential PET-OMat"}, "ground_state": {"method": "r²SCAN", "program": "dft", "energy_above_hull_meV_per_atom": 2, "magnetic_order": "antiferromagnetic"}, "notes_on_the_results": {"notes": ["Every transition is moved up by 1.09 eV, which makes the least direct gap 1.29 eV, as in HSE06. The band gap in HSE06 is 1.24 eV, and without phonons nothing is absorbed between the two.", "The transition across r²SCAN's least direct gap is forbidden or nearly so: its Kane energy 2|p|²/m is under 0.01 eV. The first transition at that point whose mean Kane energy is 1 eV or more lies 2.24 eV higher.", "The polarisations' onsets lie close together: their spread, from where one reaches 1 per μm to where all do, is 0.04 eV.", "Up to 8 eV, the mean ε₂, smoothed by 0.1 eV, has peaks of 1.8 at 1.4 eV, 0.38 at 2.2 eV, 6.3 at 4.0 eV and 1.8 at 5.4 eV.", "The mean index rises by 0.2768 from 656 to 486 nm, for an Abbe number of 4.2, which doesn't count, since the crystal absorbs at or near those wavelengths.", "Sunlight (AM1.5G) offers 38.1 mA/cm² above the band gap of 1.24 eV, of which a film 500 nm thick on a mirror, with no reflection at its front, absorbs 23.5. With only the radiative loss of a perfect absorber with that gap, a film's efficiency would be 20.1%. That is as uncertain as the absorption near the edge.", "The shift exceeds the gap that it corrects, so the strength of the absorption near the edge is uncertain. Where that absorption is strong, the index is uncertain too, even at long wavelengths. In a magnet one shift for all transitions is crude, and those within an ion's own shell, which colour many such crystals, are missing. If p, d or f levels of Os form a band edge, spin–orbit coupling mixes them, which can brighten a weak or forbidden transition, though not one that parity forbids.", "HSE06 can hold up moments and open a false gap in a compound of a 4d or 5d metal that is really a metal, as many ruthenates and molybdates are.", "The remaining notes are on the crystal's structure and ground state.", "Without a U, the gap in r²SCAN of a compound with moments on an open d shell can be several times too narrow."]}, "run_times": {"this_property": ["HSE06 single point with band energies (24 atoms, 18 k-points, bands at 7 k-points, spin-polarised): 1.9 min on 32 vCPUs (Intel Xeon).", "r²SCAN single point with independent-particle optics (24 atoms, 168 k-points, 206 bands, k·p interpolation between the k-points, spin-polarised): 4.8 min on 16 vCPUs (Intel Xeon).", "r²SCAN single point with independent-particle optics (24 atoms, 168 k-points, 1 k-point for the optics, 40 empty bands, spin-polarised): 3.5 min on 16 vCPUs (Intel Xeon).", "Together these used 3.2 vCPU-hours."]}}